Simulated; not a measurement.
{"formula": "Nd3TaO7", "space_group": "C222_1", "property": "lattice thermal conductivity", "of": {"temperature_K": 300}, "method": {"name": "the phonons' Boltzmann equation with three-phonon, four-phonon and isotope scattering, and wave-like tunnelling between branches, on forces from r²SCAN", "program": "Our DFT code, phono3py 4.13 and FourPhonon 1.3, with our own scripts for the force constants", "known_error": "In our test of r²SCAN near 300 K on 44 crystals that are bonded in three dimensions, it lay typically 13% above single crystals' measured values and 50% above polycrystals', and one in ten was off by a factor of 2."}, "notes": ["The conductivity is a mean over directions, for the perfect lattice as it is at 0 K, whether or not that survives to this temperature.", "The force constants were fitted to the forces in 70 randomly displaced supercells, with Born charges found by perturbation theory in our DFT code with r²SCAN.", "The strongest bonds set the cubic forces' share, which says little of a loosely held atom.", "The carriers' medians are weighted by the heat that each mode carries, and that of the free path needn't be the product of the other two. These medians follow whichever modes still carry the heat, so more scattering can raise them.", "The carriers' speed along a direction is only its part that way, and the figures that name no direction are of the mean.", "Branches are counted from the lowest at each wavevector.", "The phonons' mesh has 250 wavevectors, and a listed mode's share of the heat is that of all its equivalent wavevectors together. The modes nearest Γ also stand for the longer waves that the mesh misses, so their shares, and those of the lowest frequencies, depend on the mesh. The four-phonon rates are sampled at random, so the lifetime and share of a mode that is scattered mostly that way can be far off.", "Tunnelling between branches is in the conductivity, and is left out of the shares of the heat and of the medians.", "The 4f levels of Nd, which scatter phonons and hold heat in a real crystal, are left out.", "An element's sites are numbered in the order in which the structure lists them.", "Wavevectors q are in the reciprocal axes of the conventional cell.", "Our tests of these vibrations against measurement had no crystal with a partly filled 4f shell in the core.", "The values leave out spin–orbit coupling.", "The remaining notes are on the crystal's structure and ground state.", "Nd is calculated as trivalent, with its 4f electrons held in the core, so their moment and levels are left out. Its PAW file is pslibrary's, regenerated with an added f projector that was set by agreement with VASP.", "The gap in r²SCAN is usually too narrow, but the 4f levels that are left out, above all Pr's and Tb's, can really lie inside a wide gap, and make the real one narrower still.", "With spin–orbit coupling a gap in r²SCAN is usually too narrow, so it needn't be nearer the real one than the gap without.", "The ground state's values with spin–orbit coupling are our DFT code's without it, plus the changes that VASP finds in r²SCAN, since our DFT code can't add it with our PAW files that hold 4f electrons in the core."], "caution": "The crystal's structure or ground state is in some doubt; see the notes after the results.", "structure": {"cell": {"a": 7.766, "b": 10.863, "c": 7.665}, "sites": [["Nd", "4a", -0.0335, 0, 0], ["Nd", "8c", 0.2326, 0.2689, 0.2588], ["Ta", "4a", 0.4985, 0, 0], ["O", "4b", 0, 0.1368, 0.25], ["O", "4b", 0, 0.442, 0.25], ["O", "4b", 0, 0.8704, 0.25], ["O", "8c", 0.1735, 0.3744, 0.5396], ["O", "8c", 0.1988, 0.3796, 0.9778]], "relaxed_in": "r²SCAN", "starting_structure": "a measured one from the Crystallography Open Database"}, "values": {"conductivity_W_per_m_K": 2.9, "conductivity_by_axis_W_per_m_K": {"a": 2.0, "b": 2.5, "c": 4.2}, "isotopically_pure_conductivity_W_per_m_K": 2.9, "conductivity_in_100_nm_grains_W_per_m_K": 2.1, "conductivity_by_axis_within_one_100_nm_grain_W_per_m_K": {"a": 1.6, "b": 1.9, "c": 2.9}, "frequency_below_which_heat_is_carried_in_100_nm_grains_cm-1": {"50%": 66, "90%": 206}, "percent_of_heat_by_the_lowest_three_branches_in_100_nm_grains": 57, "lattice_thermal_diffusivity_mm2_per_s": 1.3, "isochoric_heat_capacity_MJ_per_m3_K": 2.28, "heat_carriers": {"median_free_path_nm": 26, "median_speed_km_per_s": 2.8, "median_lifetime_ps": 9.6, "percent_of_heat_capacity_that_carries_half_the_heat": 0.42}, "heat_carriers_along_the_best_direction": {"median_speed_km_per_s": 2.7, "median_lifetime_ps": 11, "percent_of_heat_capacity_that_carries_half_the_heat": 0.18}, "heat_carriers_along_the_worst_direction": {"median_speed_km_per_s": 1.8, "median_lifetime_ps": 7.5, "percent_of_heat_capacity_that_carries_half_the_heat": 0.24}, "frequency_below_which_heat_is_carried_cm-1": {"50%": 51, "90%": 166}, "percent_of_heat_by_frequency_cm-1": {"0 to 50": 48, "50 to 100": 30, "100 to 150": 11, "150 to 200": 4, "200 to 250": 2, "250 to 300": 1, "over 300": 5}, "percent_of_heat_by_branch": {"1": 20, "2": 31, "3": 19, "4": 3, "5": 1, "6": 2, "7 to 66": 24}, "modes_that_carry_the_most_heat": [{"branch": 3, "at": "q = (0, 0, 1/5)", "equivalent_wavevectors": 2, "frequency_cm-1": 54, "speed_km_per_s": 6.0, "lifetime_ps": 20, "percent_of_heat": 6.5}, {"branch": 1, "at": "q = (0, 0, 1/5)", "equivalent_wavevectors": 2, "frequency_cm-1": 27, "speed_km_per_s": 3.0, "lifetime_ps": 75, "percent_of_heat": 6.2}, {"branch": 2, "at": "q = (1/5, 0, 0)", "equivalent_wavevectors": 2, "frequency_cm-1": 28, "speed_km_per_s": 2.9, "lifetime_ps": 73, "percent_of_heat": 5.6}, {"branch": 2, "at": "q = (0, 1/5, 1/5)", "equivalent_wavevectors": 4, "frequency_cm-1": 34, "speed_km_per_s": 3.0, "lifetime_ps": 40, "percent_of_heat": 4.9}, {"branch": 2, "at": "q = (0, 0, 1/5)", "equivalent_wavevectors": 2, "frequency_cm-1": 32, "speed_km_per_s": 3.5, "lifetime_ps": 33, "percent_of_heat": 3.7}, {"branch": 3, "at": "q = (0, 1/5, 0)", "equivalent_wavevectors": 2, "frequency_cm-1": 36, "speed_km_per_s": 5.7, "lifetime_ps": 18, "percent_of_heat": 3.3}, {"branch": 2, "at": "q = (0, 1/5, 0)", "equivalent_wavevectors": 2, "frequency_cm-1": 22, "speed_km_per_s": 3.3, "lifetime_ps": 53, "percent_of_heat": 3.2}, {"branch": 1, "at": "q = (0, 1/5, 1/5)", "equivalent_wavevectors": 4, "frequency_cm-1": 32, "speed_km_per_s": 2.8, "lifetime_ps": 28, "percent_of_heat": 3.1}], "heat_capacity_weighted_anharmonic_linewidth_percent_of_frequency": 3.2, "cubic_forces_at_classical_thermal_displacements_percent_of_harmonic": 15, "four_phonon_percent_of_heat_carrying_phonons_scattering": 16, "tunnelling_percent_of_conductivity": 18}, "ground_state": {"method": "r²SCAN", "program": "our DFT code", "energy_above_hull_meV_per_atom": 0, "magnetic_order_without_4f_moments": "none"}, "notes_on_the_results": {"notes": ["The conductivity would be 20% higher without four-phonon scattering, and unchanged in the relaxation-time approximation.", "Our own correction for the longest sound waves, which phono3py's mesh samples poorly, gives 17% of the conductivity.", "The grains' walls are taken to scatter every phonon. The conductivity in grains includes 0.54 W/(m K) of tunnelling, which was calculated again with the walls' scattering added to the modes' widths. The values by axis within one grain include tunnelling.", "Tunnelling isn't calculated again for the mean values without four-phonon scattering and with one isotope of each element, but is held at 0.54 W/(m K).", "By the fitted force constants, the lowest optical mode at Γ is 75 cm⁻¹, with 62% of its kinetic energy on Nd (46% on Nd1 and 15% on Nd2), 20% on O (15% on O4) and 19% on Ta; and the lowest mode of the waves that double the cell, at q = (1/2, 1/2, 0), is 43 cm⁻¹, with 69% of its kinetic energy on Nd (49% on Nd1 and 20% on Nd2), 16% on Ta and 15% on O. A mode can be low because its atoms are heavy, so these shares needn't show which atom is held most loosely.", "A separate calculation of its harmonic spectrum, by frozen waves, found no imaginary mode at its own wavevectors.", "The remaining notes are on the crystal's structure and ground state.", "The ground state's band edges weren't searched for again with spin–orbit coupling, so its gap with that may be too wide."]}, "run_times": {"this_property": ["Drawing of randomly displaced supercells: 2 s on 4 vCPUs (AMD EPYC).", "Our DFT code, r²SCAN single point, 62 runs: from 10 s (88 atoms, 4 k-points) to 57 s (110 atoms, 4 k-points) on 16 vCPUs, summing to 21 min.", "Our DFT code, r²SCAN single point, 12 runs: from 26 s (66 atoms, 4 k-points) to 45 s (88 atoms, 2 k-points) on 4 vCPUs, summing to 7.4 min.", "Our DFT code, r²SCAN DFPT permittivity and Born charges with their ground state (22 atoms, 36 k-points, 144-point k-mesh for the field's response in a reduced basis): 2.8 min on 16 vCPUs (AMD EPYC).", "phono3py and FourPhonon, phonon Boltzmann transport with three-phonon scattering and randomly sampled four-phonon processes, after a fit of force constants to given forces (22 atoms, 250 three-phonon q-points): 7.0 min on 16 vCPUs (Intel Xeon).", "Together these used 8.6 vCPU-hours."]}}